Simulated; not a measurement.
{"formula": "Pt5Ge", "space_group": "C2/m", "property": "plasma frequency and Fermi velocity", "method": {"name": "r²SCAN", "program": "The DFT code and BoltzTraP2 26.3.1", "known_error": "In our tests on 28 metals, its plasma frequencies missed the measured ones by 13% in the median and were mostly too high, most of all in the magnets Fe and FeSn, at 1.7 and 2.6 times the measured."}, "notes": ["BoltzTraP2 interpolated the bands from 6948 irreducible k-points. The sums over the Fermi surface are at 300 K, without spin–orbit coupling. The plasma frequency is Drude's, unscreened. All electrons are taken to have one mean free path λ, which isn't calculated. Correlations that make electrons heavier are left out."], "values": {"plasma_frequency_eV": 3.06, "rms_fermi_velocity_1e5_m_per_s": 2.86, "resistivity_times_mean_free_path_1e-16_ohm_m2": 17.5, "lowest_plasma_frequency_eV": 2.82, "highest_plasma_frequency_eV": 3.42, "resistivity_times_mean_free_path_along_best_axis_1e-16_ohm_m2": 14.6, "resistivity_times_mean_free_path_along_worst_axis_1e-16_ohm_m2": 20.6}, "structure": {"cell": {"a": 5.582, "b": 7.629, "c": 8.688, "beta": 96.25}, "sites": [["Pt", "4g", 0, 0.1858, 0], ["Pt", "4i", 0.2554, 0, 0.5081], ["Pt", "4i", 0.3475, 0, 0.8542], ["Pt", "8j", 0.0313, 0.2409, 0.6743], ["Ge", "4i", 0.2259, 0, 0.2059]], "relaxed_in": "r²SCAN", "starting_structure": "a calculated one, made by putting other elements into a structure from the Materials Project or the Crystallography Open Database and relaxing it with the learned potential PET-OMat"}, "ground_state": {"method": "r²SCAN", "program": "dft", "energy_above_hull_meV_per_atom": 16, "magnetic_order": "none"}, "notes_on_the_results": {"notes": ["The plasma frequency is 3.42 eV at 11° from a, 2.90 along b and 2.82 at 11° from the normal to the ab plane, with a root mean square of 3.06. On their own k-mesh, these sums have 0.67 states per eV and atom at the Fermi level.", "The resistivity times λ is 14.6 × 10⁻¹⁶ Ω m² at 13° from a, 18.5 along b and 20.6 at 13° from the normal to the ab plane, with a harmonic mean of 17.5."]}, "run_times": {"this_property": ["r²SCAN single point with band energies, 18 runs (12 atoms, 252 k-points): from 13 s (bands at 320 k-points) to 57 s (bands at 823 k-points) on 16 vCPUs (AMD EPYC), summing to 10 min.", "BoltzTraP2, band interpolation and Boltzmann transport, 4 runs (12 atoms, 10 bands): from 4 s (114 irreducible k-points) to 27 s (2,414 irreducible k-points) on 4 vCPUs (AMD EPYC), summing to 43 s.", "BoltzTraP2, band interpolation and Boltzmann transport (12 atoms, 10 bands, 6,948 irreducible k-points): 2.1 min on 32 vCPUs (AMD EPYC).", "Together these used 3.9 vCPU-hours."]}}